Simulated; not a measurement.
{"formula": "Zn2Si2AsP3", "space_group": "C2", "property": "point defect", "of": {"defect": "C on As's site"}, "method": {"name": "r²SCAN supercell at one k-point, searched from several starting structures in PBEsol, corrected for its size, and set against HSE06's band edges", "program": "VASP 6.6.1, with our DFT code for the band edges and the permittivity, and pydefect 0.10.1 for the correction", "known_error": "Twenty-four acceptors' levels were 0.26 eV from measured ones on average, and mostly too deep; formation energies were 0.5 eV off for Schottky and Frenkel pairs, nearly all in halides, and a like calculation of neutral oxygen vacancies was 0.8 eV off."}, "notes": ["Charges from +1 to −1 were calculated, in a supercell of 48 atoms whose images lie 10.1 Å apart. There, at one k-point, VASP relaxed seven defect structures with PBEsol, and then, with r²SCAN, the best at each charge that the defect held. A relaxation stops, often at its first step in the second functional, once it is predicted to gain under 4 meV more in the first or 8 meV in the second, and that gain is counted. One that runs out of steps may have up to 50 meV left. The size correction (after Kumagai and Oba) uses a static permittivity of 11.5 to 11.6 by axis.", "Only the nearest neighbours are listed, so longer bonds may be left out.", "The remaining notes are on the crystal's structure and ground state.", "The gap in r²SCAN is typically 20 to 30% too narrow, by our tests."], "structure": {"cell": {"a": 11.867, "b": 5.424, "c": 5.443, "beta": 116.99}, "sites": [["Zn", "4c", 0.1287, 0, 0.8704], ["Si", "4c", 0.1269, 0.5136, 0.3824], ["As", "2a", 0, 0.2698, 0], ["P", "2b", 0, 0.7427, 0.5], ["P", "4c", 0.2499, 0.7595, 0.268]], "relaxed_in": "r²SCAN", "starting_structure": "a calculated one from the Materials Project"}, "values": {"host_band_gap_eV": 1.9, "stable_charges": [0, -1], "transition_levels": [{"charges": "0/-1", "above_valence_band_eV": 0.04, "below_conduction_band_eV": 1.86, "kind": "shallow acceptor"}], "formation_energy_with_fermi_level_at_valence_band_top_eV": {"+1": 2.69, "0": 2.6, "-1": 2.63}, "formation_energy_with_fermi_level_in_mid_gap_eV": 1.68, "growth_for_these_energies": {"favours_the_defect": "most", "chemical_potentials_from_elements_at_0_K_eV": {"C": -0.15, "As": -0.23}, "in_equilibrium_with": ["solid ZnSiP₂ from the Materials Project", "solid Zn₃As₂ from the Materials Project", "solid ZnAs₂ from the Materials Project", "solid SiC from the Materials Project"]}}, "ground_state": {"method": "r²SCAN", "program": "our DFT code", "energy_above_hull_meV_per_atom": 4, "magnetic_order": "none"}, "notes_on_the_results": {"notes": ["Aligned by the mean electrostatic potential, HSE06's valence-band top lies 0.30 eV below r²SCAN's, and its conduction-band bottom 0.10 eV above r²SCAN's, whose gap is 1.50 eV with the supercell's settings. Unless it is said below, a deep level stays put while those edges move, so its depth changes by that edge's shift.", "The level (0/−1) is shallow: no deeper state of its hole was found by a search that began in PBEsol, and a hydrogen-like model with a calculated band mass of 0.35 free-electron masses binds it by roughly 0.036 eV. No positive state was found to be stable in the gap (though the crossing (+1/−1) lies only 0.03 eV inside the valence band).", "At a charge of −1, it has 2 Si at 1.87 Å and 2 Zn at 2.10 Å, where As had 2 Si at 2.35 Å and 2 Zn at 2.44 Å.", "At a charge of +1 it or the atoms near it can rearrange, but the best such structure that was found misses being stable by 0.10 eV where it comes nearest: it has 2 Si at 1.82 to 1.86 Å and 2 Zn at 2.09 Å, where As had 2 Si at 2.35 Å and 2 Zn at 2.44 Å, and 2 P atoms have moved 0.7 Å off their sites.", "These energies put the crystal 4 meV per atom above its competing phases, which is within the functional's error, so the chemical potentials are those at which those phases coexist."]}, "run_times": {"this_property": ["Our DFT code, r²SCAN single point (8 atoms, 60 k-points): 5 s on 4 vCPUs (Intel Xeon).", "Our DFT code, HSE06 single point with band energies (8 atoms, 5×5×5 k-mesh, bands at 3 k-points): 59 s on 16 vCPUs (Intel Xeon).", "Our DFT code, r²SCAN single point with band energies (8 atoms, 128 k-points, bands at 4 k-points): 8 s on 4 vCPUs (Intel Xeon).", "Our DFT code, r²SCAN DFPT Γ-point phonons, permittivity and Born charges with their ground state (8 atoms, 128 k-points, 320-point k-mesh for the field's response in a reduced basis): 3.0 min on 16 vCPUs (Intel Xeon).", "pydefect, finite-size charge corrections, 6 runs: 2 to 3 s each on 4 vCPUs, summing to 13 s.", "Its runs, timed or not, include those on the perfect crystal, and any on an element, but not those behind its hull of competing phases."]}}